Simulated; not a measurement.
{"formula": "FePt2Cu", "space_group": "I4/mmm", "property": "plasma frequency and Fermi velocity", "method": {"name": "r²SCAN", "program": "The DFT code and BoltzTraP2 26.3.1", "known_error": "In our tests on 28 metals, its plasma frequencies missed the measured ones by 13% in the median and were mostly too high, most of all in the magnets Fe and FeSn, at 1.7 and 2.6 times the measured."}, "notes": ["BoltzTraP2 interpolated the bands from 851 irreducible k-points. The sums over the Fermi surface are at 300 K, without spin–orbit coupling. The plasma frequency is Drude's, unscreened. All electrons are taken to have one mean free path λ, which isn't calculated. Correlations that make electrons heavier are left out.", "These are the figures of the magnetic order that is given, and can change much with that order.", "The remaining notes are on the crystal's structure and ground state.", "r²SCAN can give a metal moments that are too large, or that the real one lacks, and can choose the wrong order."], "structure": {"cell": {"a": 3.933, "c": 7.08}, "sites": [["Fe", "2a", 0, 0, 0], ["Pt", "4d", 0, 0.5, 0.25], ["Cu", "2b", 0, 0, 0.5]], "relaxed_in": "r²SCAN", "starting_structure": "a calculated one from the Open Quantum Materials Database"}, "values": {"plasma_frequency_eV": 6.23, "rms_fermi_velocity_1e5_m_per_s": 7.13, "resistivity_times_mean_free_path_1e-16_ohm_m2": 10.2, "lowest_plasma_frequency_eV": 5.84, "highest_plasma_frequency_eV": 6.97, "resistivity_times_mean_free_path_along_best_axis_1e-16_ohm_m2": 7.77, "resistivity_times_mean_free_path_along_worst_axis_1e-16_ohm_m2": 12.2, "spin_polarisation_of_current_percent": 44}, "ground_state": {"method": "r²SCAN", "program": "dft", "energy_above_hull_meV_per_atom": 0, "magnetic_order": "ferromagnetic"}, "notes_on_the_results": {"notes": ["The plasma frequency is 5.84 eV in the ab plane and 6.97 along c, with a root mean square of 6.23.", "The resistivity times λ is 12.2 × 10⁻¹⁶ Ω m² in the ab plane and 7.77 along c, with a harmonic mean of 10.2.", "The mean plasma frequency is 5.29 eV for the majority spin and 3.31 eV for the minority spin, which add in squares. In these sums the two spins have 0.14 and 0.26 states per eV and atom, with root-mean-square velocities of 10.3 and 4.68 × 10⁵ m/s. With one relaxation time, the current's spin polarisation is 44%, in favour of the majority spin."]}, "run_times": {"this_property": ["r²SCAN single point with band energies, 5 runs (4 atoms, 3,888 k-points, spin-polarised): from 12 s (bands at 163 k-points) to 16 s (bands at 320 k-points) on 16 vCPUs (AMD EPYC), summing to 73 s.", "BoltzTraP2, band interpolation and Boltzmann transport, 3 runs (4 atoms, 7 bands): from 13 s (163 irreducible k-points) to 20 s (851 irreducible k-points) on 4 vCPUs (AMD EPYC), summing to 47 s.", "Together these used 23 vCPU-minutes."]}}